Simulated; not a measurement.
{"formula": "Mg4In2Ga5", "space_group": "P2/m", "property": "optical response and colour of a metal", "method": {"name": "r²SCAN", "program": "dft", "known_error": "In our tests on 21 metals, its reflectance near 633 nm missed the measured one by 4 percentage points in the median, but by 19 to 28 in copper, TiN and AuAl₂, and in an earlier test by 38 in VN."}, "notes": ["The spectrum is that of independent particles, without local fields or spin–orbit coupling. The free electrons' damping isn't calculated, but taken as 0.1 eV. The transitions between bands are smeared by 0.1 eV, and their lifetimes, which would smooth peaks and dips, are left out.", "A reflectance is a flat surface's at normal incidence, and the colour is that of its mirror reflection in daylight. They and ε are means over polarisations. The film is free-standing and has that mean ε, and the sunlight is AM1.5G. The sphere is far smaller than the wavelength, and a value for a range is a mean over photon energy. The dip is the lowest clear local minimum from 390 to 750 nm, and its place is only rough.", "The lowest plasmon is taken as the first energy at which ε₁ rises through zero with an ε₂ under 2, or under 5 if that zero is sharp. The strongest peak of energy loss can lie far higher. Over 8 eV ε₁ often grazes zero, so the plasmon can be many eV wide, and another zero could have counted. Its energy hasn't been tested against measurement."], "structure": {"cell": {"a": 8.571, "b": 3.126, "c": 9.104, "beta": 115.9}, "sites": [["Mg", "2m", 0.2016, 0, 0.5395], ["Mg", "2m", 0.283, 0, 0.0107], ["In", "2n", 0.3369, 0.5, 0.3249], ["Ga", "1b", 0, 0.5, 0], ["Ga", "2n", 0.0523, 0.5, 0.7258], ["Ga", "2n", 0.41, 0.5, 0.8197]], "relaxed_in": "r²SCAN", "starting_structure": "a calculated one from the Alexandria database"}, "values": {"unscreened_plasma_energy_of_free_electrons_eV": 7.19, "least_unscreened_plasma_energy_over_polarisations_eV": 6.12, "polarisation_of_plasmon_and_onset": "in the direction in which the crystal conducts best", "lowest_plasmon_eV": 12.74, "interband_onset_eV": null, "reflectance_percent": {"450 nm": 81, "550 nm": 87, "633 nm": 88, "650 nm": 88}, "permittivity_at_633_nm": {"ε1": -35, "ε2": 17}, "dip_in_reflectance": {"wavelength_nm": 400, "reflectance_percent": 75}, "interband_ε2": {"0.5 eV": 213, "0.75 eV": 123, "1 eV": 76, "1.25 eV": 46, "1.5 eV": 32, "2 eV": 16, "3 eV": 8.7, "5 eV": 2.3}, "plasmonic_quality_−ε1/ε2_at_633_nm": 2.0, "colour_CIELAB": {"L*": 95, "a*": -1, "b*": 4, "C*": 4}, "sunlight_absorbed_by_an_opaque_piece_percent": 14, "daylight_through_a_10_nm_film_percent": 17, "width_of_hyperbolic_range_eV": 0.0, "absorption_of_a_small_sphere_in_water_um2_per_um3": {"400 to 700 nm": 8.0, "700 to 1350 nm": 1.1}, "mean_interband_ε2_from_800_to_2500_nm": 88}, "ground_state": {"method": "r²SCAN", "program": "dft", "energy_above_hull_meV_per_atom": 66, "magnetic_order": "none"}, "notes_on_the_results": {"notes": ["The free electrons' plasma energy is 7.19 eV (8.4 along b, 6.8 nearly perpendicular to the bc plane and 6.1 at 3° from c). The plasmon is given for light polarised in the direction in which the crystal conducts best. With the transitions between bands, the lowest plasmon lies at 12.74 eV, where that polarisation's ε₁ rises through zero and ε₂, with the free electrons' part, is 0.13.", "For light polarised in the direction in which the crystal conducts best, the ε₂ of the transitions between bands is already over 1 at 0.3 eV, the lowest energy that is looked at, so no onset is given. A clear window, in which it stays under 1 just above the plasmon, is looked for only where the plasmon lies under 5 eV.", "At 633 nm, depending on the polarisation, the reflectance runs from 84 to 93%, a contrast of 9 points.", "The absorption of a small sphere of it in water has no strong, clear peak between 0.5 and 5 eV, but rises to 77 μm² per μm³ by 5 eV. The sphere's plasmon needs ε₁ near −3.5 and a small ε₂."]}, "run_times": {"this_property": ["r²SCAN single point with independent-particle optics (11 atoms, 270 k-points, 135-point k-mesh for the optics, 133 bands, k·p interpolation between the k-points): 35 s on 16 vCPUs (AMD EPYC)."]}}